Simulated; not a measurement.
{"material": "amorphous SiO₂/largely crystalline HfO₂ with an oxide layer of 50% Pm and 50% Zr, at 3.6×10¹⁴ cations/cm²", "family": "thinner and thicker dipole layers between amorphous silica and largely crystalline hafnia", "design": {"dopant": "Pm", "codopant": "Zr", "share": 50, "cations": 4}, "added_cations_1e14_per_cm2": {"Pm": 1.81, "Zr": 1.81}, "method": "Learned potentials made this structure. NEP89 quenched the two films, and PET-MAD relaxed them, and then, with every mass set to 25 u, melted the middle of the stack at 5000 K, held it at 3200 K for 4.5 ps, cooled it to 1400 K in 9 ps and then to 100 K, and relaxed it. r²SCAN in our DFT code at 500 eV (PAW, Γ point, dipole correction) then relaxed it for up to 12 steps, towards 0.12 eV/Å. Atoms tagged 0 stayed where the potentials put them, and those tagged 2 moved as one body. The undoped stacks' and crystalline oxides' values were calculated beforehand in our DFT code, with the same PAW files. A threshold shift is the vacuum step of a blank, which is the same stack with a layer of HfO₂, less this stack's. The learned potential is poor for open 4f shells, so it melted La in place of Pm, and only the DFT relaxation tells the two apart. There Pm is trivalent, with its 4f electrons held in the core, so their levels are left out of the gap. The blank's layer has as many cations as this one. What HSE06 adds to the blank is taken from a blank with eight. No cell was tested for whether bonds still join the silica to the hafnia.", "check_against_measurements": "At this dose the method failed its check. With La, Al and Y, mean shifts from the blank were 0.165 V off, where predicting no shift gives 0.166, though the three came out in the measured order. From the stack with no layer, which wasn't the check's zero, they were 0.05 V off. The measured values were interpolated or scaled from other doses, and the other elements and quantities are unchecked at this one. No measured shift was compared for Pm. No measured shift was compared for Zr.", "limits": "There is no silicon channel, gate metal or fixed charge, and the layer was put at the interface by hand. The potentials have no explicit long-range electrostatics. PET-MAD's energies favour large dipoles more than r²SCAN's do, so it probably exaggerates differences between layers. The slab's free faces can set its gap. The melt's height is fixed by an assumed volume for each oxide, which the added thickness mostly repeats.", "note": "This is one small glass. Its step scatters from glass to glass by 0.6 to 1.2 V, depending on the layer, so only the mean of many is a prediction. A state's shares are as our DFT code divides it among the atoms, and another division would give other shares.", "caution": "Some of these results are doubtful; see the notes after them.", "zero_of_the_shifts": "The blank only adds HfO₂ to HfO₂, which should shift nothing, yet its vacuum step lies 0.21 ± 0.05 V from that of the stack with no layer, for an unknown cause. So the zero of these shifts is unsure by about that much, and those from the blank were mostly more negative than the measured ones.", "threshold_shift_of_all_cells_V": {"mean": -0.258, "standard_error": 0.069, "cells": 127, "mean_from_the_stack_with_no_layer": -0.045}, "r2SCAN": {"vacuum_step_hafnia_less_silica_eV": 0.3, "slab_gap_eV": 3.502, "highest_filled_state_shares": {"O": 0.95, "Si": 0.0, "Hf": 0.05, "Zr": 0.0, "Pm": 0.0}, "lowest_empty_state_shares": {"O": 0.38, "Si": 0.05, "Hf": 0.03, "Zr": 0.52, "Pm": 0.02}, "threshold_shift_V": -1.572, "largest_force_left_eV_per_angstrom": 0.118, "dopants": {"Pm": {"effective_coordination_number": 5.43, "oxygen_bond_angstrom": 2.414, "share_of_its_oxygens_on_Si": 0.18, "share_of_its_oxygens_on_Hf": 0.82}, "Zr": {"effective_coordination_number": 4.57, "oxygen_bond_angstrom": 2.031, "share_of_its_oxygens_on_Si": 0.6, "share_of_its_oxygens_on_Hf": 0.4}}, "Si_O_Si_bridges": 44, "oxygens_on_one_Si": 8, "O_O_bonds": 0}, "structure_from_the_learned_potentials": {"cell_angstrom": [10.5, 10.5, 28.0], "elements": "O Si O O O Si Si Si Si O O Si O O O O Si O O O O O O Si O Si O O O O O Si O O O O Si O O Si O O Si O Si Si O O O Si Si Si Si O Si Si O Si O O O Si Si O O O O O O O O O O Hf O O O Hf Hf Hf O O O Hf O O O O Hf Hf Hf Hf O Hf Hf O O O O O Hf Hf O O O Hf Hf Hf O O O O O O O Hf O O O O O O O Hf O O Hf Hf Hf O O Hf O O O O Hf O O O O O O Hf O O O Zr O Zr Pm Pm O O O", "tags": "10011101111111000001100011010111011110101011100001010001110100000111000122221112212121111111212211222121222122221112111221121212211122112211221211111111111", "positions_angstrom": [[6.692, 0.312, 10.978], [4.524, 10.298, 5.809], [1.972, 4.996, 6.355], [3.214, 0.17, 9.581], [0.813, 7.029, 12.876], [4.234, 2.853, 11.92], [3.104, 3.962, 6.925], [10.021, 7.554, 12.082], [6.117, 9.303, 11.042], [0.91, 8.975, 9.867], [8.731, 6.949, 12.842], [2.029, 3.508, 13.926], [3.334, 1.55, 11.784], [7.452, 2.789, 10.276], [4.598, 0.019, 7.447], [3.506, 0.895, 5.146], [0.924, 6.164, 6.82], [7.426, 4.479, 6.202], [9.435, 8.549, 8.519], [0.666, 7.181, 15.461], [9.183, 0.119, 9.844], [1.912, 10.171, 6.75], [0.801, 6.593, 8.389], [9.848, 1.529, 6.153], [2.218, 2.491, 15.158], [7.962, 5.559, 12.661], [3.828, 8.836, 5.585], [0.732, 3.075, 13.064], [4.62, 3.964, 6.258], [3.099, 7.056, 14.083], [4.929, 6.137, 9.982], [0.074, 7.705, 9.28], [3.237, 8.404, 8.103], [5.757, 2.432, 12.323], [7.394, 5.694, 9.99], [6.388, 5.882, 12.282], [2.601, 0.298, 11.067], [7.57, 10.186, 7.402], [8.97, 2.515, 15.321], [2.565, 8.672, 6.629], [9.928, 9.178, 11.987], [9.697, 3.078, 6.56], [7.031, 1.794, 11.51], [7.051, 7.991, 10.778], [6.312, 6.547, 10.753], [2.15, 1.126, 6.029], [9.974, 0.565, 7.466], [9.91, 5.659, 6.436], [6.497, 2.114, 6.789], [4.689, 4.655, 9.288], [7.138, 0.727, 6.219], [10.462, 10.046, 10.703], [8.919, 4.444, 6.908], [8.658, 4.427, 8.526], [4.135, 9.626, 8.732], [8.097, 4.265, 10.02], [5.252, 9.096, 9.695], [1.58, 6.567, 14.235], [6.092, 4.233, 8.404], [3.489, 3.713, 13.109], [2.488, 2.455, 6.924], [8.942, 10.105, 8.284], [6.124, 3.7, 6.861], [1.508, 7.546, 6.146], [8.492, 1.073, 5.374], [5.609, 2.554, 15.541], [1.008, 0.706, 11.074], [10.024, 6.922, 10.586], [3.309, 4.565, 8.39], [6.03, 0.002, 5.273], [0.724, 1.404, 5.296], [4.426, 3.656, 10.532], [3.605, 2.775, 21.036], [5.355, 3.892, 21.318], [0.108, 5.302, 20.836], [5.348, 5.263, 22.786], [2.072, 6.544, 18.13], [6.99, 0.112, 18.737], [7.187, 5.537, 18.744], [7.108, 1.309, 22.427], [7.106, 0.052, 20.845], [7.373, 1.722, 17.485], [1.854, 0.012, 22.799], [5.416, 2.846, 17.522], [7.102, 8.026, 21.028], [3.719, 9.67, 17.04], [1.939, 9.368, 19.251], [0.112, 4.397, 17.09], [3.085, 0.649, 15.645], [3.508, 0.261, 18.815], [0.216, 6.544, 17.474], [1.519, 2.737, 17.671], [3.593, 5.303, 20.836], [8.857, 3.251, 17.337], [8.859, 3.89, 21.32], [8.852, 5.265, 22.788], [1.219, 0.381, 16.692], [5.308, 1.345, 18.917], [8.86, 0.013, 22.797], [5.356, 0.013, 22.8], [5.353, 9.143, 21.328], [3.613, 5.417, 18.673], [3.602, 0.051, 20.844], [3.469, 1.843, 17.317], [0.108, 2.776, 21.038], [3.599, 6.554, 22.421], [1.856, 3.893, 21.324], [0.274, 10.401, 18.692], [0.107, 0.053, 20.84], [0.101, 8.027, 21.031], [5.359, 2.456, 22.847], [1.848, 7.706, 22.851], [6.995, 4.413, 17.026], [5.342, 9.325, 19.174], [6.755, 9.602, 16.959], [3.607, 1.306, 22.427], [5.391, 6.662, 18.352], [2.178, 3.971, 19.059], [8.514, 3.982, 19.169], [1.858, 2.455, 22.854], [5.353, 7.703, 22.849], [2.861, 9.473, 11.92], [8.184, 1.697, 12.646], [7.1, 6.556, 22.416], [4.639, 10.44, 14.597], [7.098, 5.302, 20.832], [5.248, 8.34, 17.19], [8.853, 9.144, 21.324], [0.107, 1.304, 22.428], [10.141, 1.882, 18.01], [2.07, 9.729, 14.529], [0.333, 9.381, 15.617], [7.109, 2.776, 21.033], [8.849, 7.705, 22.848], [9.168, 10.042, 14.991], [1.799, 1.358, 19.113], [1.851, 9.144, 21.324], [3.601, 8.026, 21.037], [5.383, 4.154, 19.196], [4.095, 4.492, 16.929], [1.852, 5.264, 22.798], [8.857, 2.456, 22.854], [8.831, 9.844, 19.174], [0.101, 6.557, 22.421], [1.644, 4.978, 14.486], [8.799, 6.501, 18.132], [5.463, 8.97, 12.445], [9.299, 3.087, 13.543], [0.024, 8.646, 17.452], [3.795, 8.899, 13.57], [7.134, 0.669, 15.158], [5.421, 5.06, 15.109], [5.38, 7.316, 15.518], [8.754, 4.486, 11.602], [7.99, 4.68, 13.995]]}, "structure_after_r2SCAN": {"cell_angstrom": [10.5, 10.5, 28.0], "elements": "O Si O O O Si Si Si Si O O Si O O O O Si O O O O O O Si O Si O O O O O Si O O O O Si O O Si O O Si O Si Si O O O Si Si Si Si O Si Si O Si O O O Si Si O O O O O O O O O O Hf O O O Hf Hf Hf O O O Hf O O O O Hf Hf Hf Hf O Hf Hf O O O O O Hf Hf O O O Hf Hf Hf O O O O O O O Hf O O O O O O O Hf O O Hf Hf Hf O O Hf O O O O Hf O O O O O O Hf O O O Zr O Zr Pm Pm O O O", "tags": "10011101111111000001100011010111011110101011100001010001110100000111000122221112212121111111212211222121222122221112111221121212211122112211221211111111111", "positions_angstrom": [[6.774, 0.394, 11.006], [4.524, 10.298, 5.809], [1.972, 4.996, 6.355], [3.193, 0.147, 9.583], [0.86, 7.152, 12.878], [4.262, 2.99, 11.917], [3.104, 3.962, 6.925], [10.053, 7.623, 12.092], [6.206, 9.38, 11.033], [0.933, 8.98, 9.856], [8.751, 7.038, 12.844], [2.131, 3.747, 13.979], [3.332, 1.735, 11.663], [7.517, 2.835, 10.33], [4.598, 0.019, 7.447], [3.506, 0.895, 5.146], [0.924, 6.164, 6.82], [7.426, 4.479, 6.202], [9.435, 8.549, 8.519], [0.876, 7.508, 15.464], [9.235, 0.146, 9.822], [1.912, 10.171, 6.75], [0.801, 6.593, 8.389], [9.848, 1.529, 6.153], [2.416, 2.811, 15.259], [7.94, 5.677, 12.629], [3.828, 8.836, 5.585], [0.826, 3.248, 13.15], [4.62, 3.964, 6.258], [3.21, 7.289, 14.035], [4.97, 6.264, 9.847], [0.083, 7.714, 9.291], [3.237, 8.404, 8.103], [5.762, 2.51, 12.32], [7.409, 5.734, 9.947], [6.39, 6.015, 12.205], [2.699, 0.351, 11.12], [7.57, 10.186, 7.402], [9.132, 2.866, 15.359], [2.565, 8.672, 6.629], [9.93, 9.236, 11.965], [9.697, 3.078, 6.56], [7.067, 1.872, 11.587], [7.12, 8.072, 10.655], [6.34, 6.649, 10.662], [2.15, 1.126, 6.029], [9.974, 0.565, 7.466], [9.91, 5.659, 6.436], [6.497, 2.114, 6.789], [4.706, 4.737, 9.265], [7.138, 0.727, 6.219], [10.515, 10.076, 10.692], [8.919, 4.444, 6.908], [8.658, 4.427, 8.526], [4.135, 9.626, 8.732], [8.119, 4.315, 10.036], [5.292, 9.203, 9.704], [1.707, 6.811, 14.223], [6.092, 4.233, 8.404], [3.538, 3.861, 13.092], [2.488, 2.455, 6.924], [8.942, 10.105, 8.284], [6.124, 3.7, 6.861], [1.508, 7.546, 6.146], [8.492, 1.073, 5.374], [5.866, 2.9, 15.604], [1.079, 0.689, 11.118], [10.056, 6.945, 10.609], [3.309, 4.565, 8.39], [6.03, 0.002, 5.273], [0.724, 1.404, 5.296], [4.493, 3.836, 10.566], [3.923, 3.162, 21.079], [5.673, 4.279, 21.361], [0.426, 5.689, 20.879], [5.666, 5.65, 22.83], [2.369, 6.907, 18.136], [7.298, 0.456, 18.785], [7.484, 5.913, 18.79], [7.426, 1.696, 22.47], [7.424, 0.439, 20.888], [7.657, 2.073, 17.523], [2.172, 0.399, 22.842], [5.704, 3.187, 17.596], [7.42, 8.413, 21.071], [4.033, 10.07, 17.099], [2.257, 9.749, 19.286], [0.402, 4.75, 17.126], [3.444, 0.999, 15.68], [3.798, 0.65, 18.875], [0.507, 6.92, 17.486], [1.823, 3.095, 17.682], [3.911, 5.69, 20.879], [9.17, 3.614, 17.385], [9.177, 4.277, 21.363], [9.17, 5.652, 22.83], [1.551, 0.735, 16.752], [5.62, 1.701, 18.985], [9.178, 0.4, 22.84], [5.674, 0.4, 22.843], [5.671, 9.53, 21.37], [3.899, 5.787, 18.712], [3.92, 0.438, 20.886], [3.78, 2.208, 17.365], [0.426, 3.162, 21.081], [3.917, 6.941, 22.464], [2.174, 4.28, 21.367], [0.585, 10.769, 18.731], [0.425, 0.44, 20.882], [0.419, 8.414, 21.074], [5.677, 2.842, 22.89], [2.166, 8.093, 22.894], [7.279, 4.801, 17.036], [5.668, 9.673, 19.198], [7.06, 9.959, 16.97], [3.925, 1.693, 22.47], [5.71, 7.028, 18.283], [2.508, 4.34, 19.071], [8.79, 4.345, 19.19], [2.176, 2.842, 22.897], [5.671, 8.09, 22.892], [3.126, 9.648, 12.06], [8.19, 1.83, 12.763], [7.418, 6.943, 22.459], [5.017, 10.74, 14.66], [7.416, 5.688, 20.875], [5.531, 8.736, 17.194], [9.171, 9.53, 21.366], [0.425, 1.691, 22.47], [10.439, 2.238, 18.019], [2.443, 10.039, 14.636], [0.65, 9.766, 15.663], [7.427, 3.163, 21.076], [9.167, 8.092, 22.891], [9.51, 10.505, 15.065], [2.096, 1.742, 19.155], [2.169, 9.53, 21.367], [3.919, 8.413, 21.08], [5.695, 4.537, 19.228], [4.392, 4.85, 16.971], [2.17, 5.65, 22.841], [9.175, 2.843, 22.897], [9.14, 10.212, 19.205], [0.419, 6.944, 22.464], [1.732, 5.224, 14.495], [9.093, 6.856, 18.149], [5.669, 8.987, 12.465], [9.38, 3.263, 13.542], [0.332, 9.003, 17.481], [4.143, 9.071, 13.767], [7.405, 1.04, 15.305], [5.777, 5.387, 15.309], [5.438, 7.778, 15.449], [8.772, 4.594, 11.606], [7.94, 4.818, 13.974]]}, "notes_on_the_results": {"known_limit": "Where our DFT code holds a lanthanide's 4f shell in the core, it uses pslibrary's PAW files with an added f projector. That projector was set by agreement with VASP, so a repeat in VASP isn't wholly independent. "}, "run_times": ["melt and quench of 2 cells with the learned potential PET-MAD, 64 runs (155 atoms): 2,363 to 4,359 s each on 4 vCPUs (AMD EPYC, Intel Xeon).", "r²SCAN relaxation in our DFT code, 127 runs (155 atoms): 109 to 729 s each on 16 vCPUs (AMD EPYC, Intel Xeon).", "HSE06 single point in our DFT code, 4 runs (155 atoms): 402 to 594 s each on 16 vCPUs (AMD EPYC)."]}